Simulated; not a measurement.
{"formula": "UB2O6", "space_group": "C2/c", "property": "one free layer's structure and bands, and the energy to peel it off the crystal", "method": {"name": "r²SCAN+rVV10, with HSE06 for the gap that is marked so", "program": "dft", "known_error": "In our tests its exfoliation energies lay within the wide scatter of measurements for three crystals and 35% under the one measurement for a fourth, the gaps of 11 monolayers were on average a fifth narrower than tunnelling spectra give on a substrate (which itself narrows them), and the ionisation energies of three dichalcogenides were within 0.15 eV of the usual values on a substrate, so that with the narrow gaps their affinities came out 0.4 to 0.6 eV too large, while wide-gap BN's ionisation energy was 1.5 eV too small. Those tests were all without HSE06."}, "notes": ["Here k is in the reciprocal vectors of the layer's cell.", "The layer's other figures leave out spin–orbit coupling.", "The shortest contact between the crystal's layers is B–O.", "The layer was relaxed with about 14 Å of vacuum between its images, keeping its symmetry, and wasn't tested for distortions or unstable vibrations. Its cell is converged to about 0.3% by its stress, with any steps made between relaxations in fixed cells.", "The space group and the ground state are the bulk crystal's, as are the sizes of the errors in the later notes, though their warnings about the method hold for the layer too.", "The remaining notes are on the crystal's structure and ground state.", "Where empty 5f levels set the gap, that in r²SCAN+rVV10 can be far narrower than a hybrid functional's, and we haven't tested it against measurement.", "With spin–orbit coupling a gap in r²SCAN+rVV10 is usually too narrow, so it needn't be nearer the real one than the gap without."], "caution": "Some of these results are doubtful; see the notes after them.", "values": {"exfoliation_energy_meV_per_Å2": 24.9, "exfoliation_energy_meV_per_atom": 72, "layer_band_gap_eV": 2.9, "layer_gap_is_direct": null, "layer_least_direct_gap_eV": 2.93, "layer_least_direct_gap_at": "Γ", "layer_band_gap_hse06_eV": 4.97, "layer_band_gap_with_spin_orbit_eV": 2.49, "layer_ionisation_energy_eV": 8.24, "layer_electron_affinity_eV": 5.34, "layer_magnetic_order": "none", "layer_thickness_between_outermost_nuclei_Å": 3.52, "layer_strain_when_freed_percent": 0.9, "layer_spacing_in_the_crystal_Å": 4.29, "shortest_contact_between_layers_Å": 2.61}, "structure": {"free_layer": {"layer_group_in_its_standard_setting": "cm2m", "cell": {"a": 4.208, "b": 6.651, "gamma": 108.44}, "columns": ["element", "x", "y", "height_Å"], "atoms": [["U", 0.1144, 0.0, 0.0], ["B", 0.3231, 0.6024, 0.0], ["B", 0.7207, 0.3976, 0.0], ["O", 0.1192, 0.0, -1.758], ["O", 0.4004, 0.4157, 0.0], ["O", 0.53, 0.7987, 0.0], ["O", 0.7313, 0.2013, 0.0], ["O", 0.9847, 0.5843, 0.0], ["O", 0.1192, 0.0, 1.758]], "relaxed_in": "r²SCAN+rVV10"}, "bulk_crystal": {"cell": {"a": 12.511, "b": 4.169, "c": 10.215, "beta": 122.77}, "sites": [["U", "4e", 0, 0.2255, 0.25], ["B", "8f", 0.1998, 0.3682, 0.7511], ["O", "8f", 0.0913, 0.2307, 0.4565], ["O", "8f", 0.1046, 0.2586, 0.7608], ["O", "8f", 0.1994, 0.3021, 0.233]], "relaxed_in": "r²SCAN+rVV10", "starting_structure": "a measured one from the Crystallography Open Database"}}, "ground_state": {"method": "r²SCAN+rVV10", "program": "dft", "energy_above_hull_meV_per_atom": 0, "magnetic_order": "none"}, "notes_on_the_results": {"notes": ["The layer's gap comes out indirect, with its valence top at Γ and its conduction bottom at k = (0.5, 0), but by under 0.1 eV, too little for the method to settle.", "In HSE06, by the DFT code, at the same positions and without spin–orbit coupling, the layer's gap is 4.97 eV, direct or nearly so. Spin–orbit coupling, which is left out, may narrow this gap, as it does those of UO₃'s forms by 0.4 to 1.0 eV (Wei et al., 2025). Without it, HSE06's gaps for four of those are 0.3 to 1.3 eV wider than the measured ones. A uranyl group also absorbs light from about 2.5 eV (Skrodzki et al., 2018, Sci. Rep. 8, 11629), by an excitation within the group, which a band gap leaves out. The crystal's gap in HSE06 is 4.77 eV.", "In the DFT code's r²SCAN+rVV10, the layer's gap is 2.49 eV with spin–orbit coupling and 2.90 eV without."]}, "run_times": {"this_property": ["r²SCAN+rVV10 single point, 6 runs (18 atoms, 144 k-points): 15 to 22 s each on 16 vCPUs (AMD EPYC), summing to 1.8 min.", "r²SCAN+rVV10 single point, 3 runs (9 atoms, cell with vacuum): from 24 s (24 k-points) to 42 s (36 k-points) on 4 vCPUs (AMD EPYC), summing to 1.7 min.", "r²SCAN+rVV10 relaxation in a fixed cell, 4 runs (9 atoms, 36 k-points, cell with vacuum): from 45 s (5 steps) to 58 s (7 steps) on 16 vCPUs (AMD EPYC), summing to 3.4 min.", "r²SCAN+rVV10 single point with band energies, 2 runs (9 atoms, bands at 39 k-points, cell with vacuum): 17 s (24 k-points) and 18 s (36 k-points) on 16 vCPUs (AMD EPYC).", "r²SCAN+rVV10 single point with band energies, 2 runs (9 atoms, bands at 25 k-points, cell with vacuum): 27 s (24 k-points) and 47 s (36 k-points) on 4 vCPUs (AMD EPYC).", "HSE06 single point with band energies, 2 runs: 88 s (9 atoms, 24 k-points, bands at 1 k-point, cell with vacuum) and 93 s (18 atoms, 54 k-points, bands at 4 k-points) on 16 vCPUs (AMD EPYC).", "r²SCAN+rVV10+SOC single point with band energies, 2 runs (9 atoms, 24 k-points, cell with vacuum): 29 s (bands at 11 k-points) and 62 s (with a search for the band edges over many further k-points) on 16 vCPUs (AMD EPYC).", "Together these used 2.9 vCPU-hours."]}}